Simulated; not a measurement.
{"formula": "Ba2MoO5", "space_group": "I4mm", "property": "orbital make-up of the electronic states", "method": {"name": "r²SCAN, with Löwdin's projections of the states", "program": "our DFT code", "known_error": "In our tests on 61 crystals, our DFT code and VASP agreed within 0.05 eV on a centre and 1 point on a share nine times in ten, but another choice of orbitals often changes a share by 10 to 60% of itself, and typically moves a centre by 0.1 eV, or by 0.3 for an early metal's d and 0.7 for a metal's p."}, "notes": ["Our DFT code projects the states on free atoms' orbitals, made orthogonal by Löwdin's method, and our own script averages over energy, so counts and shares are approximate.", "A shell's centre is the mean energy of the middle 80% of its filled states, over all its element's atoms, and its marks are the means around their 10% and 90% points. Its count includes its share of the bonds, so a formally empty shell has one too.", "What a shell has below the lowest energy that is counted, as in the 2s bands of N, O and F, is left out, so its count can be short.", "Energies are from the valence-band top, and states are counted down to −12 eV, or −17 for Ba 5p. A shell may have gaps between its marks, so its centre is a mean and needn't be a level. Weight in a distant band can pull a mark far out, and the centre too.", "The shares of the highest filled and the lowest empty state are means over any states that are degenerate with them. Those within 0.3 eV can differ, since a flatter band nearby can outweigh that state.", "The rest of the states lies in shells that aren't named, such as most elements' outer s, or in no orbital, as between the atoms. Most metals' empty p shells aren't projected on, so their neighbours' counts and shares take in part of that weight.", "The empty d shell of Ba is projected on for the shares, and not for the counts.", "The d shell of Ba is wide enough to take in part of the neighbours' states, so its weight in the filled states can be too high.", "These states are calculated without spin–orbit coupling, which would split Ba 5p.", "The remaining notes are on the crystal's structure and ground state.", "In a wide-gap oxide of Ti, V, Nb, Ta, Mo or W, the gap in r²SCAN is typically 0 to 15% below the measured edge of absorption, by our tests."], "caution": "The crystal's structure or ground state is in some doubt; see the notes after the results.", "structure": {"cell": {"a": 6.161, "c": 7.734}, "sites": [["Ba", "4b", 0, 0.5, 0], ["Mo", "2a", 0, 0, 0.254], ["O", "2a", 0, 0, 0.4802], ["O", "8c", 0.2087, 0.2087, 0.1916]], "relaxed_in": "r²SCAN", "starting_structure": "a calculated one from the Alexandria database"}, "values": {"filled_shells": {"Ba 5p": {"electrons_per_atom": 5.9, "centre_eV": -10.61, "lower_mark_eV": -10.9, "upper_mark_eV": -9.8}, "Mo 4d": {"electrons_per_atom": 3.5, "centre_eV": -3.78, "lower_mark_eV": -4.1, "upper_mark_eV": -3.4}, "O 2p": {"electrons_per_atom": 5.0, "centre_eV": -1.76, "lower_mark_eV": -3.9, "upper_mark_eV": -0.3}}, "shares_within_0.3_eV_of_the_valence_band_top_percent": {"O 2p": 93, "Ba 5d": 5, "the rest": 2}, "shares_within_0.3_eV_of_the_conduction_band_bottom_percent": {"Mo 4d": 60, "O 2p": 26, "Ba 5d": 8, "the rest": 5}, "shares_of_the_highest_filled_state_percent": {"O 2p": 96, "Ba 5d": 2, "the rest": 1}, "shares_of_the_lowest_empty_state_percent": {"Mo 4d": 59, "O 2p": 18, "Ba 5d": 17, "the rest": 6}}, "ground_state": {"method": "r²SCAN", "program": "our DFT code", "energy_above_hull_meV_per_atom": 96, "magnetic_order": "none"}, "notes_on_the_results": {"notes": ["The highest energy at which Ba 5p holds most of the states is −10.27 eV, and the next band begins 6.05 eV above that.", "The remaining notes are on the crystal's structure and ground state.", "The crystal lies 96 meV per atom above another structure of this formula, one built by analogy with a form of Ba₂IrO₅, in space group Pna2_1."]}, "run_times": {"this_property": ["Our DFT code, r²SCAN single point with density of states, 2 runs (8 atoms, 6×6×6 k-mesh, 13×13×13 k-mesh for the density of states): 18 to 19 s each on 16 vCPUs (AMD EPYC).", "Of these, the runs added for the analysis of the shells (methods run: r²SCAN) used 4.8 vCPU-minutes.", "Of these, the runs added for the analysis of the band edges (methods run: r²SCAN) used 5.1 vCPU-minutes.", "A calculation may also rest on runs that weren't added for it."]}}